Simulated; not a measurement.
{"film": "amorphous Ga–Zn oxide (Ga:Zn = 1:2)", "defect": "an oxygen vacancy", "method": "Plane-wave PAW DFT in VASP 6.6.1, with the potentials In_d, Ga_d_GW, Zn, O and H, at 450 eV, in a periodic amorphous cell of about 72 metal atoms, made self-consistent at the one k-point (¼, ¼, ¼). Each run begins with a rough one in PBEsol, which in a charged cell gives a BRMIX warning, as it starts from neutral atoms. Every run is a single point at a structure that r²SCAN relaxed in our DFT code, in a cell that a learned potential had quenched. A defect's structure is a minimum from a search about one site. It needn't be the lowest there, nor its charge the stable one. The cell has one defect for about 100 O, and a uniform background cancels any charge. Its O are matched to the perfect film's by the least movement, which also names any vacant site, and a distance from the defect is from the nearest of that site and its H. r²SCAN and LAK are meta-GGAs, and HSE06 is a screened hybrid. A quadrupole coupling, as NMR sees it, is C_Q = eQV_zz/h, where V_zz is the largest principal value in size of the electric field gradient at the nucleus, with the atoms at rest and no spin. η is that tensor's asymmetry, from 0 to 1, and near 1 the sign of C_Q means little. Q is 2.85783 for ²H, −25.58 for ¹⁷O, 772 for ¹¹⁵In, 107 for ⁷¹Ga and 122 for ⁶⁷Zn, in mb (Pyykkö, Mol. Phys. 116, 1328, 2018), the last good to 8%. The cores are frozen, so their polarisation is left out. The atoms described are any H, any hydroxyl's O, the nearest metal to any H on metal and, where electrons are trapped, the nearby metal or pair of metals whose spheres gain most s electrons in r²SCAN. Beside an H, those must also match the metals that hold the electrons in our DFT code. If that leaves no O or no metal, the most changed one is added, which is that within 4 Å whose 1s level the defect moves most, up or down. In, Ga and Zn count as bonded to O within 2.65, 2.35 and 2.5 Å, and to H within 2.45, 2.2 and 2.25, and H to O within 1.3.", "film's_making": "The film is modelled by 7 cubic, periodic and stoichiometric cells of 156 atoms, with no surface and no hydrogen of their own. A learned potential cooled each from a melt, at 30 K/ps from 1,900 to 700 K, at no pressure. Most compositions were cooled more slowly, but those like this one then tend to crystallise. 1 more of this film's cells was dropped for beginning to crystallise. r²SCAN relaxed the cells to zero pressure, though a cube keeps a shear stress of about 1 GPa, and aged them: it put a vacancy (neutral, and +2) or a proton at each O, or a hydride beside each metal atom, relaxed, undid that and relaxed again, and kept any form that was over 0.04 eV lower with no O–O or metal–metal bond. A wider search can still find lower ones. A sputtered or ALD film isn't made so, and its structure may differ.", "known_errors": "Against PySCF's r²SCAN with all electrons in 11 small molecules, the gradients at In, Ga and Zn were on average 10 to 12% too small with the usual potentials, and 2 to 4% with semicore ones, which free the next s and p shells. With either they were about 4% too small at O, and 3% too large at H. In four cells of amorphous InGaZnO₄, semicore potentials raised In's by 10%, Ga's by 9% and Zn's by 4%. No value here is corrected for that. In five defects' cells with the usual potentials, a cutoff of 600 eV or four k-points moved an element's in r²SCAN by under 1% on average. No larger cell was tried, and no second code has repeated a film.", "lab_check": "Against seven measured couplings of Zn, Ga and O in crystalline oxides and hydroxides, r²SCAN's median miss was 20%, which misses our bar of 15%, LAK's 20% and HSE06's 18%. r²SCAN's were 20 to 26% too small at three Ga, 43% at the one Zn, and up to 17% too large at three O. With semicore potentials, which we tried afterwards, its median miss was 18%. We found none at In or H, or in a film.", "series": "Quadrupole couplings: oxygen vacancies in amorphous Ga–Zn oxide (Ga:Zn = 1:2)", "cell": {"name": "cell 3, site 96", "atoms_with_no_defect": "Ga24 Zn48 O84", "side_Å": 12.61, "film's_density_g/cm³": 5.14}, "charge": "0", "metals_about_the_vacant_site_in_the_perfect_film": "GaZn3", "atoms_within_4_Å_of_the_defect_or_described_below,_by_their_numbers_in_this_cell,_xyz_in_Å": "the vacant site: 0.00 0.00 0.00; Zn 37: -0.21 -0.88 1.08; Zn 35: -1.69 0.47 -0.41; Zn 56: 0.02 1.62 0.86; O 126: 0.28 -2.71 0.66; O 122: -1.60 2.40 0.02; O 89: 1.14 -0.31 -2.64; O 78: -1.93 -0.26 -2.18; O 115: 0.29 -0.82 2.97; O 97: -2.37 -1.99 0.61; O 81: 1.59 2.70 0.34; Ga 8: -0.52 -1.13 -2.93; Zn 27: 2.61 -0.91 -1.64; O 136: 0.10 -2.81 -2.30; O 105: 0.35 2.40 2.72; Zn 55: -1.38 -3.42 -0.32; Zn 33: 1.45 -3.39 -0.66; Zn 46: 3.31 1.78 0.40; O 140: -3.76 0.49 -0.14; Zn 60: 1.10 0.68 3.61; O 132: 3.58 0.75 -1.24", "about_this_form": ["The film doesn't go back once this defect is undone, so its changes include a lasting rearrangement."], "nuclei": [{"nucleus": "¹⁷O of atom 78", "is": "the most changed O within 4 Å", "neighbours_(and_how_many_O_each_metal_has)": "Ga at 1.83 Å (5 O), Zn at 1.92 Å (4 O), Zn at 1.93 Å (3 O)", "from_the_defect_Å": 2.93, "in_the_perfect_film": "Ga at 1.83 Å (4 O), Zn at 1.90 Å (4 O), Zn at 1.96 Å (5 O)", "moved_from_there_Å": 0.4, "in_the_perfect_film_in_r²SCAN": {"C_Q_MHz": 4.41, "η": 0.54}, "C_Q_MHz": {"r²SCAN": 3.53, "LAK": 3.25, "HSE06": 3.71}, "η": {"r²SCAN": 0.21, "LAK": 0.24, "HSE06": 0.25}}, {"nucleus": "⁶⁷Zn of atom 37", "is": "a metal with a share of the trapped electrons", "neighbours": "O at 1.93, 1.95 and 2.47 Å; nearest metal Zn at 2.51 Å", "from_the_defect_Å": 1.41, "in_the_perfect_film": "O at 1.87, 1.92, 1.95 and 2.09 Å; nearest metal Zn at 2.95 Å", "moved_from_there_Å": 0.54, "s_electrons_gained_in_r²SCAN": 0.09, "in_the_perfect_film_in_r²SCAN": {"C_Q_MHz": 23.7, "η": 0.74}, "C_Q_MHz": {"r²SCAN": 38.1, "LAK": 38.8, "HSE06": 39.7}, "η": {"r²SCAN": 0.41, "LAK": 0.43, "HSE06": 0.45}}, {"nucleus": "⁶⁷Zn of atom 35", "is": "a metal with a share of the trapped electrons", "neighbours": "O at 1.93, 1.98 and 2.08 Å; nearest metal Zn at 2.43 Å", "from_the_defect_Å": 1.8, "in_the_perfect_film": "O at 1.94, 1.96, 2.08, 2.13 and 2.31 Å; nearest metal Ga at 2.77 Å", "moved_from_there_Å": 0.42, "s_electrons_gained_in_r²SCAN": 0.08, "in_the_perfect_film_in_r²SCAN": {"C_Q_MHz": -20.8, "η": 0.94}, "C_Q_MHz": {"r²SCAN": 22.1, "LAK": 22.6, "HSE06": 23.1}, "η": {"r²SCAN": 0.74, "LAK": 0.72, "HSE06": 0.7}}], "other_atoms_within_4_Å": {"columns": "the atom (and its neighbours), its distance from the defect in Å, C_Q in MHz in the perfect film in r²SCAN, the same here in r²SCAN, LAK and HSE06, and η here in r²SCAN", "rows": ["Zn 56 (3 O, was 4 O) 1.84 -19.6 -15.2 -15.6 -16.0 0.67", "O 126 (Zn4) 2.80 -1.30 1.66 1.43 1.72 0.64", "O 122 (Zn4) 2.88 2.48 -2.79 -2.56 -2.80 0.41", "O 89 (GaZn2, was GaZn3) 2.89 3.33 3.87 -3.65 -3.98 0.99", "O 115 (Zn3) 3.10 4.87 4.82 4.43 4.98 0.25", "O 97 (GaZn3) 3.15 -3.62 -2.79 2.76 -2.92 0.98", "O 81 (GaZn3) 3.15 -2.66 -2.47 -2.39 -2.58 0.39", "Ga 8 (5 O, was 4 O) 3.19 -21.8 25.8 25.9 26.6 0.75", "Zn 27 (4 O, was 5 O) 3.22 19.6 37.2 38.0 38.0 0.42", "O 136 (Ga2Zn2, was GaZn3) 3.64 -3.86 3.19 3.11 3.23 0.88", "O 105 (GaZn3) 3.64 -2.52 -2.62 -2.46 -2.74 0.92", "Zn 55 (4 O, was 5 O) 3.70 28.0 -27.1 -27.6 -28.0 1.00", "Zn 33 (4 O) 3.75 20.1 33.7 34.3 34.3 0.32", "Zn 46 (4 O) 3.78 12.9 9.7 10.0 10.1 0.88", "O 140 (GaZn3) 3.79 2.43 3.40 3.13 3.53 0.57", "Zn 60 (3 O, was 4 O) 3.83 37.8 48.5 48.9 -49.7 0.94", "O 132 (GaZn3) 3.86 -2.64 1.29 1.20 1.32 0.22"]}, "run_times": ["r²SCAN ground state, with core levels and field gradients, in VASP, 2 runs (155 to 156 atoms): 485 to 500 s each on 16 vCPUs (AMD EPYC, Intel Xeon).", "LAK ground state, with core levels and field gradients, in VASP (155 atoms): 525 s on 16 vCPUs (AMD EPYC).", "HSE06 ground state, with core levels and field gradients, in VASP (155 atoms): 2,494 s on 16 vCPUs (Intel Xeon)."]}